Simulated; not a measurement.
{"formula": "C18H10FeN6Ni", "space_group": "Pnnm", "property": "refractive index and optical absorption", "method": {"name": "r²SCAN+rVV10 by independent particles, moved to HSE06's gap, without excitons, local fields, phonons or spin–orbit coupling", "program": "dft"}, "notes": ["Local fields would lower the index and the absorption most for light polarised perpendicular to its layers. In our tests on four layered semiconductors, that index less the one within the layers was 0.2 to 0.6 too high, so a large birefringence may be half the real one, and a small one many times too small or of the wrong sign.", "The onsets share the error of HSE06's gap. In our tests on eight compounds of Cr, Fe, Co or Ni without moments, HSE06's gap was always wider than the measured one, by 0.5 to 2.3 eV, about as much as it lay above plain r²SCAN's.", "The remaining notes are on the crystal's structure and ground state.", "The gap in r²SCAN+rVV10 is typically 20 to 30% too narrow, by our tests."], "caution": "Some of these results are doubtful; see the notes after them.", "structure": {"cell": {"a": 6.807, "b": 16.982, "c": 6.903}, "sites": [["Fe", "2a", 0, 0, 0], ["Ni", "2c", 0, 0.5, 0], ["C", "4g", 0.0374, 0.249, 0], ["C", "4g", 0.0763, 0.1681, 0], ["C", "4g", 0.1592, 0.7266, 0], ["C", "4g", 0.1938, 0.3041, 0], ["C", "4g", 0.2537, 0.8622, 0], ["C", "4g", 0.3046, 0.7834, 0], ["C", "4g", 0.3241, 0.3522, 0], ["C", "8h", 0.1864, 0.5146, 0.1873], ["N", "4g", 0.0658, 0.8864, 0], ["N", "8h", 0.1921, 0.0159, 0.1945], ["H", "4g", 0.1938, 0.6643, 0], ["H", "4g", 0.2257, 0.1463, 0], ["H", "4g", 0.364, 0.908, 0], ["H", "4g", 0.4379, 0.3954, 0], ["H", "4g", 0.458, 0.7667, 0]], "relaxed_in": "r²SCAN+rVV10", "starting_structure": "a measured one from the Crystallography Open Database"}, "values": {"refractive_index_at_long_wavelengths": 1.91, "electronic_permittivity": 3.65, "refractive_index_at_589_nm": 1.99, "refractive_index_at_589_nm_by_polarisation": {"along a": 2.12, "along b": 2.02, "along c": 1.81}, "birefringence_at_long_wavelengths": 0.283, "birefringence_at_589_nm": 0.313, "abbe_number": 14, "onset_of_direct_absorption_at_1_per_μm_eV": 3.38, "onset_above_band_gap_eV": 0.09, "onset_of_direct_absorption_at_10_per_μm_eV": 3.66, "direct_absorption_at_589_nm_per_μm": 0, "efficiency_of_an_ideal_solar_cell_0.5_μm_thick_by_direct_absorption_percent": 1.7}, "ground_state": {"method": "r²SCAN+rVV10", "program": "dft", "energy_above_hull_meV_per_atom": 340, "magnetic_order": "none"}, "notes_on_the_results": {"notes": ["The shift to HSE06's gap, of 1.32 eV, is probably set by d or f levels. It would then be false for the other transitions, and this spectrum far from the real one.", "Every transition is moved up by 1.32 eV, which makes the least direct gap 3.38 eV, as in HSE06. The band gap in HSE06 is 3.29 eV, and without phonons nothing is absorbed between the two.", "The transition across r²SCAN+rVV10's least direct gap, at Γ, is weak: its Kane energy 2|p|²/m is 0.60 eV, as a mean over polarisations (0.00 along a, 1.8 along b and 0.00 along c). That is summed over the 3 transitions within about 0.03 eV of the lowest. The first transition at that point whose mean Kane energy is 1 eV or more lies 0.56 eV higher.", "Some polarisation reaches 1 per μm at 3.38 eV, and at 3.56 eV all of them do, a spread of 0.19 eV. By axis, it is first reached at 3.49 eV along a, 3.38 eV along b and 3.56 eV along c.", "Up to 10 eV, the mean ε₂, smoothed by 0.1 eV, has peaks of 2.4 at 4.1 eV, 5.7 at 5.7 eV, 4.3 at 6.9 eV and 4.6 at 8.6 eV.", "If this gap lies between the filled and the empty d levels of Fe, HSE06 may overstate it, since in pyrite it sets such levels over 1 eV farther apart than GW does (Zhang and Jiang, 2021, Front. Chem. 9, 747972). The onsets would then be too high, and the index too low.", "The remaining notes are on the crystal's structure and ground state.", "Its volume ends 12% smaller than in the measured structure from which it began. The calculation leaves out thermal and zero-point expansion.", "The crystal's relaxation began in space group P2_12_12 with 72 atoms in the primitive cell, and ended within 0.03 Å of the higher symmetry of space group Pnnm."], "on_the_method": {"known_error": "In our test on pyrite, in which so large a shift was set by d levels, this method put the edge of absorption over 1 eV too high."}}, "run_times": {"this_property": ["HSE06 single point with band energies (72 atoms, 12 k-points, bands at 6 k-points): 50 s on 32 vCPUs (AMD EPYC).", "r²SCAN+rVV10 single point with independent-particle optics (72 atoms, 24 k-points, 351 bands, k·p interpolation between the k-points): 91 s on 16 vCPUs (AMD EPYC).", "r²SCAN+rVV10 single point with independent-particle optics (72 atoms, 24 k-points, 1 k-point for the optics, 115 empty bands): 67 s on 16 vCPUs (AMD EPYC).", "Together these used 69 vCPU-minutes."]}}